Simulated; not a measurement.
{"subject": "A step of wet etching: the Si–N bond of Si(NHSiH₃)(NH₂)₂–NH₂, attacked in water by H₃PO₄, with 3 further water molecules", "context": "The cluster is a free molecule that stands for one site of silicon nitride, with no lattice to hold it. The etchant is met in hot phosphoric acid. Clusters and etchants are crossed systematically, so this needn't be a workable etch, and one step's rate isn't a film's etch rate.", "cluster_smiles": "N[Si:1](N)(N[SiH3])[NH2:2]", "etchant_smiles": "[OH:3]P(O)(O)=O", "numbered_atoms": "1 is the centre, 2 leaves it, and 3 or an atom like it attacks. Protons on N, O, S and halogens are free to move, so the names are of the starting forms.", "total_charge": 0, "method": {"search": "A learned potential (OrbMol-v2), with a correction for the solvent that we fitted to DFT, searched at random for the complexes, intermediates and saddles, with protons passing directly or by way of the other molecules. It kept only paths on which the named etchant breaks the named bond, though a water may bind the centre too, and which leave the cluster's other bonds whole. So an attack by another of the molecules, on another bond or on a capping group may be faster. Most of that search ran on a quicker network that we taught to copy the potential, which then refined the lowest. All structures are closed shells, so no path by way of radicals, or of the solid's own electrons and holes, was searched.", "structures_and_vibrations": "B3LYP-D4 in PySCF, in a C-PCM continuum of water with SMD's radii (but at least 2 Å for metals), then converged the lowest candidates, followed each saddle downhill to both its ends by relaxations in short steps, and gave the vibrations, by differences of its forces. Its basis is def2-SVP on H to F, and def2-TZVP on heavier atoms without the main groups' f functions, with diffuse functions on N, chalcogens and halogens. Every structure, vibration and energy here is from DFT or beyond. ", "energies": "Final energies are single points by PySCF, in the def2-TZVPD basis with density fitting, in SMD's continuum of water at 25 °C, with SMD18's radii for Br and I and at least 2 Å for each metal. Elements past Kr have def2's scalar-relativistic core potentials, and there is no other relativity, no spin–orbit coupling and no counterpoise correction. The second continuum is C-PCM, with 1.2 times the van der Waals radii (1.32 Å for H, and at least 2.4 Å for metals) and no surface tensions. The values in a vacuum are on the same structures. There most ions with two or more negative charges don't bind their last electrons, which only the basis holds in. CCSD(T) is a composite estimate of its basis limit in a vacuum, with ωB97M-V's solvation energy added: Hartree–Fock in quadruple zeta, MP2's correlation extrapolated from triple and quadruple zeta (both by PySCF), and Psi4's DLPNO-CCSD(T) less its local MP2 in triple zeta, with its normal cut-offs, but for a tight one on pairs and looser ones on triples. The bases are jun-cc-pV(n+d)Z for H, B to F and Al to Cl, cc-pwCVnZ for the d block, and aug-cc-pwCVnZ less its highest diffuse shell for the heavier p block, with core potentials from Cu on. The d block's outer cores and the heavier p block's d shells are correlated, and other cores are frozen. On 14 small reactions of ours, the local approximation was 0.014 eV (0.6% of their mean size) from canonical CCSD(T) on average, and at most 0.04 eV (3%), and bound every complex a little too weakly.", "charges_and_bond_orders": "Charges, Wiberg's bond orders (both in intrinsic atomic orbitals) and frontier levels are ωB97M-V's in SMD. Atoms are numbered by their lines in that point's own structure, and angles are in degrees.", "free_energies": "A free energy adds to each method's energy the zero-point and thermal terms of a rigid rotor and harmonic oscillator, with Grimme's free-rotor entropy for soft modes, at 1 mol/L. Each state is the lowest arrangement that was found for it, with no symmetry number or entropy of conformers, so values are for one bond. Changes of conformer and of hydrogen bonds, the moves of protons away from an intermediate's centre or within the reactants' and products' complexes, and a metal's uptake of water are all taken to be fast.", "barriers_and_rates": "The barrier is the largest rise in free energy along the path, from the separate reactants, their complex, or any intermediate that is reached before that rise's top. B3LYP-D4, with estimated thermal terms, judges which minima off the path are so reached. But where such a minimum seemed deep enough to raise the barrier, and its way in lay within about 30 kJ/mol of that top, ωB97M-V at 25 °C settles it for all methods. Every method's barrier is along the path that is lowest by ωB97M-V, which needn't be its own lowest. Rates are Eyring's, with no tunnelling or recrossing. The continuum is that of pure water at 25 °C at every temperature, which is a rough stand-in for a hot or concentrated bath, and its own entropy is counted in the energy. Bringing molecules together costs a gas's entropy here, so a barrier from the separate reactants probably grows too fast with temperature, by roughly 15 kJ/mol in 100 K, and these rates give no reliable activation energy."}, "known_errors": "These calculations missed their check against measurements, in every method. On 31 measured rates of molecules in water, ωB97M-V's barriers are 13 kJ/mol (17%) off on average, which is over a hundredfold in rate. It orders 49 of 53 clearly different pairs of molecules' rates rightly, but its differences are about as far off as the measured ones are large. Against 19 etch rates of Si, Ge and their compounds, each taken as one site's barrier, it's 27 kJ/mol (30%) off, and orders only 16 of 21 clear pairs rightly, so it doesn't predict selectivities. Its 22 activation energies are 30 kJ/mol (51%) too low on average. No molecule tested an oxidation, fluoride's attack on Si, or any bond of Si or Ge but Si–O, and nothing tested HfO₂, ZrO₂, a low-k film or any III–V compound but AlN. For Si–N bonds, ωB97M-V's barriers are 38 kJ/mol (40%) too low on average against six etch rates of silicon nitride, and they wrongly make it faster than silica in dilute HF. In our own tests, three new searches in place of the one, with an earlier and less thorough way of following them up, moved 102 barriers by 4 kJ/mol (6%) on average, 13 of them by over 10, and by at most 26. Converging and vibrating the structures again in a triple-zeta basis on every atom moved 21 smaller cases' barriers by 1.2 kJ/mol (1.4%) on average, and by at most 4. The forces leave out the grid's response. Adding it, on a finer grid, moved 34 structures' free energies by 0.3 kJ/mol on average (0.4% of a typical barrier), and by at most 3.", "separate_reactants": {"about": "The zero of every level is the cluster alone at 1 mol/L, and the etchant together with its waters at 1 mol/L, each in the continuum.", "cluster": {"centre": "Si2", "centre's_charge": 1.74, "centre's_neighbours": [{"atoms": "Si2–N4", "group": "NH₂, which leaves", "length_ang": 1.72, "bond_order": 0.81, "charge": -1.05, "hydrogen_bonds_accepted": 0}, {"atoms": "Si2–N1", "group": "NH₂", "length_ang": 1.723, "bond_order": 0.79, "charge": -1.05, "hydrogen_bonds_accepted": 0, "angle_from_the_leaving_atom": 123}, {"atoms": "Si2–N3", "group": "NH₂", "length_ang": 1.719, "bond_order": 0.81, "charge": -1.06, "hydrogen_bonds_accepted": 0, "angle_from_the_leaving_atom": 104}, {"atoms": "Si2–N5", "group": "NH(Si)", "length_ang": 1.733, "bond_order": 0.74, "charge": -1.2, "hydrogen_bonds_accepted": 0, "angle_from_the_leaving_atom": 104}], "highest_filled_eV": -9.282, "lowest_empty_eV": 0.824}, "etchant_with_its_waters": {"molecules": "H₃PO₄ + 3 H₂O", "highest_filled_eV": -11.023, "imaginary_modes_counted_as_real_per_cm": ["14i"]}}, "mechanism": "associative: the centre takes a new group, and the bond breaks afterwards", "lowest_path_found": [{"point": "the reactants' complex", "molecules": "Si₂H₁₁N₄⁺ + H₂PO₄⁻ + 3 H₂O", "free_energy_at_25_C_kJ_per_mol": {"ωB97M-V": -12.3, "PBE0-D3(BJ)": -24.3, "r²SCAN-D4": -21.7, "LC-ωPBE-D3(BJ)": -18.1, "ωB97M-V in C-PCM": -7.2}, "energy_without_thermal_terms_by_ωB97M-V_kJ_per_mol": -84.9, "centre": "Si2", "centre's_charge": 1.78, "centre's_neighbours": [{"atoms": "Si2–N6", "group": "NH₃, which leaves", "length_ang": 1.835, "bond_order": 0.55, "charge": -0.81, "hydrogen_bonds_accepted": 0}, {"atoms": "Si2–N1", "group": "NH₂", "length_ang": 1.714, "bond_order": 0.82, "charge": -1.02, "hydrogen_bonds_accepted": 1, "angle_from_the_leaving_atom": 102}, {"atoms": "Si2–N3", "group": "NH₂", "length_ang": 1.691, "bond_order": 0.87, "charge": -1.04, "hydrogen_bonds_accepted": 0, "angle_from_the_leaving_atom": 111}, {"atoms": "Si2–N4", "group": "NH(Si)", "length_ang": 1.695, "bond_order": 0.83, "charge": -1.19, "hydrogen_bonds_accepted": 0, "angle_from_the_leaving_atom": 105}]}, {"point": "saddle 1", "what": "Between the two ends of its descents, Si2–O13 forms.", "unstable_mode_per_cm": "95i", "that_mode_mostly_changes": ["Si2–O13"], "free_energy_at_25_C_kJ_per_mol": {"ωB97M-V": 7.3, "PBE0-D3(BJ)": 0.1, "r²SCAN-D4": -0.4, "LC-ωPBE-D3(BJ)": 0.6, "ωB97M-V in C-PCM": 20.0}, "energy_without_thermal_terms_by_ωB97M-V_kJ_per_mol": -67.9, "centre": "Si2", "centre's_charge": 1.75, "centre's_neighbours": [{"atoms": "Si2–N6", "group": "NH₃, which leaves", "length_ang": 1.883, "bond_order": 0.52, "charge": -0.78, "hydrogen_bonds_accepted": 0}, {"atoms": "Si2–N1", "group": "NH₂", "length_ang": 1.725, "bond_order": 0.81, "charge": -0.99, "hydrogen_bonds_accepted": 1, "angle_from_the_leaving_atom": 95}, {"atoms": "Si2–N3", "group": "NH₂", "length_ang": 1.73, "bond_order": 0.79, "charge": -0.99, "hydrogen_bonds_accepted": 1, "angle_from_the_leaving_atom": 94}, {"atoms": "Si2–N4", "group": "NH(Si)", "length_ang": 1.703, "bond_order": 0.81, "charge": -1.19, "hydrogen_bonds_accepted": 0, "angle_from_the_leaving_atom": 105}, {"atoms": "Si2–O13", "group": "OH₂", "length_ang": 2.419, "bond_order": 0.17, "charge": -0.76, "hydrogen_bonds_accepted": 0, "angle_from_the_leaving_atom": 166}]}, {"point": "intermediate 1", "what": "an adduct", "molecules": "Si₂H₁₃N₄O⁺ + H₂PO₄⁻ + 2 H₂O", "free_energy_at_25_C_kJ_per_mol": {"ωB97M-V": -13.9, "PBE0-D3(BJ)": -23.4, "r²SCAN-D4": -26.2, "LC-ωPBE-D3(BJ)": -24.5, "ωB97M-V in C-PCM": 2.3}, "energy_without_thermal_terms_by_ωB97M-V_kJ_per_mol": -93.9, "note": "It's the same molecule as intermediate 2, but for its conformer and any protons away from the centre, with a like group named as the one that leaves. So no saddle need be crossed between them.", "centre": "Si2", "centre's_charge": 1.72, "centre's_neighbours": [{"atoms": "Si2–N6", "group": "NH₃, which leaves", "length_ang": 1.98, "bond_order": 0.45, "charge": -0.77, "hydrogen_bonds_accepted": 0}, {"atoms": "Si2–N1", "group": "NH₂", "length_ang": 1.756, "bond_order": 0.75, "charge": -0.99, "hydrogen_bonds_accepted": 1, "angle_from_the_leaving_atom": 90}, {"atoms": "Si2–N3", "group": "NH₂", "length_ang": 1.753, "bond_order": 0.74, "charge": -0.99, "hydrogen_bonds_accepted": 1, "angle_from_the_leaving_atom": 90}, {"atoms": "Si2–N4", "group": "NH(Si)", "length_ang": 1.727, "bond_order": 0.78, "charge": -1.18, "hydrogen_bonds_accepted": 0, "angle_from_the_leaving_atom": 92}, {"atoms": "Si2–O13", "group": "OH₂", "length_ang": 1.883, "bond_order": 0.42, "charge": -0.71, "hydrogen_bonds_accepted": 0, "angle_from_the_leaving_atom": 177}]}, {"point": "intermediate 2", "what": "an adduct", "molecules": "Si₂H₁₃N₄O⁺ + H₂PO₄⁻ + 2 H₂O", "free_energy_at_25_C_kJ_per_mol": {"ωB97M-V": -16.3, "PBE0-D3(BJ)": -28.6, "r²SCAN-D4": -32.3, "LC-ωPBE-D3(BJ)": -26.1, "ωB97M-V in C-PCM": -6.6}, "energy_without_thermal_terms_by_ωB97M-V_kJ_per_mol": -103.9, "note": "It's the same molecule as intermediate 1, but for its conformer and any protons away from the centre, with a like group named as the one that leaves. So no saddle need be crossed between them.", "centre": "Si2", "centre's_charge": 1.72, "centre's_neighbours": [{"atoms": "Si2–N6", "group": "NH₂, which leaves", "length_ang": 1.756, "bond_order": 0.75, "charge": -0.99, "hydrogen_bonds_accepted": 1}, {"atoms": "Si2–N1", "group": "NH₂", "length_ang": 1.756, "bond_order": 0.74, "charge": -0.99, "hydrogen_bonds_accepted": 1, "angle_from_the_leaving_atom": 118}, {"atoms": "Si2–N3", "group": "NH₃", "length_ang": 1.982, "bond_order": 0.45, "charge": -0.77, "hydrogen_bonds_accepted": 0, "angle_from_the_leaving_atom": 90}, {"atoms": "Si2–N4", "group": "NH(Si)", "length_ang": 1.727, "bond_order": 0.78, "charge": -1.18, "hydrogen_bonds_accepted": 0, "angle_from_the_leaving_atom": 122}, {"atoms": "Si2–O13", "group": "OH₂", "length_ang": 1.879, "bond_order": 0.42, "charge": -0.72, "hydrogen_bonds_accepted": 0, "angle_from_the_leaving_atom": 90}]}, {"point": "saddle 2", "what": "Between the two ends of its descents, H23 moves from O13 to O7 and H30 moves from O9 to N1.", "unstable_mode_per_cm": "714i", "that_mode_mostly_changes": ["O13–H23", "O7–H23"], "free_energy_at_25_C_kJ_per_mol": {"ωB97M-V": -19.0, "PBE0-D3(BJ)": -34.6, "r²SCAN-D4": -40.9, "LC-ωPBE-D3(BJ)": -30.2, "ωB97M-V in C-PCM": -14.7}, "energy_without_thermal_terms_by_ωB97M-V_kJ_per_mol": -96.2, "note": "By ωB97M-V, with the thermal terms, it lies under a neighbouring minimum, and so is no barrier from that side.", "centre": "Si2", "centre's_charge": 1.72, "centre's_neighbours": [{"atoms": "Si2–N6", "group": "NH₂, which leaves", "length_ang": 1.769, "bond_order": 0.72, "charge": -0.98, "hydrogen_bonds_accepted": 1}, {"atoms": "Si2–N1", "group": "NH₂", "length_ang": 1.768, "bond_order": 0.72, "charge": -0.98, "hydrogen_bonds_accepted": 1, "angle_from_the_leaving_atom": 117}, {"atoms": "Si2–N3", "group": "NH₃", "length_ang": 2.022, "bond_order": 0.41, "charge": -0.77, "hydrogen_bonds_accepted": 0, "angle_from_the_leaving_atom": 88}, {"atoms": "Si2–N4", "group": "NH(Si)", "length_ang": 1.731, "bond_order": 0.78, "charge": -1.18, "hydrogen_bonds_accepted": 0, "angle_from_the_leaving_atom": 122}, {"atoms": "Si2–O13", "group": "OH", "length_ang": 1.799, "bond_order": 0.5, "charge": -0.81, "hydrogen_bonds_accepted": 1, "angle_from_the_leaving_atom": 91}], "other_changing_bonds": [{"atoms": "O7–H23", "length_ang": 1.17, "bond_order": 0.46}, {"atoms": "O9–H30", "length_ang": 1.038, "bond_order": 0.64}, {"atoms": "O13–H23", "length_ang": 1.259, "bond_order": 0.37}]}, {"point": "intermediate 3", "what": "an adduct", "molecules": "Si₂H₁₃N₄O⁺ + H₂PO₄⁻ + 2 H₂O", "free_energy_at_25_C_kJ_per_mol": {"PBE0-D3(BJ)": -60.3, "r²SCAN-D4": -64.2, "LC-ωPBE-D3(BJ)": -61.1, "ωB97M-V in C-PCM": -40.2}, "energy_without_thermal_terms_by_ωB97M-V_kJ_per_mol": -140.7, "note": "It's the same molecule as intermediate 6, but for its conformer and any protons away from the centre, with a like group named as the one that leaves. So no saddle need be crossed between them.", "centre": "Si2", "centre's_charge": 1.74, "centre's_neighbours": [{"atoms": "Si2–N6", "group": "NH₂, which leaves", "length_ang": 1.758, "bond_order": 0.73, "charge": -0.99, "hydrogen_bonds_accepted": 1}, {"atoms": "Si2–N1", "group": "NH₃", "length_ang": 1.992, "bond_order": 0.44, "charge": -0.76, "hydrogen_bonds_accepted": 0, "angle_from_the_leaving_atom": 88}, {"atoms": "Si2–N3", "group": "NH₃", "length_ang": 1.964, "bond_order": 0.45, "charge": -0.77, "hydrogen_bonds_accepted": 0, "angle_from_the_leaving_atom": 90}, {"atoms": "Si2–N4", "group": "NH(Si)", "length_ang": 1.728, "bond_order": 0.8, "charge": -1.18, "hydrogen_bonds_accepted": 0, "angle_from_the_leaving_atom": 124}, {"atoms": "Si2–O13", "group": "OH", "length_ang": 1.667, "bond_order": 0.71, "charge": -0.91, "hydrogen_bonds_accepted": 1, "angle_from_the_leaving_atom": 117}]}, {"point": "saddle 3", "what": "Between the two ends of its descents, H16 moves from O10 to N6.", "unstable_mode_per_cm": "933i", "that_mode_mostly_changes": ["N6–H16", "O10–H16"], "free_energy_at_25_C_kJ_per_mol": {"ωB97M-V": -48.2, "PBE0-D3(BJ)": -61.3, "r²SCAN-D4": -67.9, "LC-ωPBE-D3(BJ)": -59.8, "ωB97M-V in C-PCM": -31.3}, "energy_without_thermal_terms_by_ωB97M-V_kJ_per_mol": -130.8, "centre": "Si2", "centre's_charge": 1.76, "centre's_neighbours": [{"atoms": "Si2–N6", "group": "NH₂, which leaves", "length_ang": 1.799, "bond_order": 0.64, "charge": -0.9, "hydrogen_bonds_accepted": 1}, {"atoms": "Si2–N1", "group": "NH₃", "length_ang": 1.985, "bond_order": 0.45, "charge": -0.77, "hydrogen_bonds_accepted": 0, "angle_from_the_leaving_atom": 87}, {"atoms": "Si2–N3", "group": "NH₃", "length_ang": 1.952, "bond_order": 0.46, "charge": -0.78, "hydrogen_bonds_accepted": 0, "angle_from_the_leaving_atom": 90}, {"atoms": "Si2–N4", "group": "NH(Si)", "length_ang": 1.721, "bond_order": 0.82, "charge": -1.17, "hydrogen_bonds_accepted": 0, "angle_from_the_leaving_atom": 121}, {"atoms": "Si2–O13", "group": "OH", "length_ang": 1.653, "bond_order": 0.75, "charge": -0.94, "hydrogen_bonds_accepted": 0, "angle_from_the_leaving_atom": 116}], "other_changing_bonds": [{"atoms": "N6–H16", "length_ang": 1.315, "bond_order": 0.4}, {"atoms": "O10–H16", "length_ang": 1.197, "bond_order": 0.44}]}, {"point": "intermediate 4", "what": "an adduct", "molecules": "Si₂H₁₄N₄O²⁺ + HPO₄²⁻ + 2 H₂O", "free_energy_at_25_C_kJ_per_mol": {"ωB97M-V": -50.8, "PBE0-D3(BJ)": -62.3, "r²SCAN-D4": -68.1, "LC-ωPBE-D3(BJ)": -63.1, "ωB97M-V in C-PCM": -30.3}, "energy_without_thermal_terms_by_ωB97M-V_kJ_per_mol": -144.2, "centre": "Si2", "centre's_charge": 1.76, "centre's_neighbours": [{"atoms": "Si2–N6", "group": "NH₃, which leaves", "length_ang": 1.938, "bond_order": 0.49, "charge": -0.78, "hydrogen_bonds_accepted": 0}, {"atoms": "Si2–N1", "group": "NH₃", "length_ang": 1.954, "bond_order": 0.47, "charge": -0.77, "hydrogen_bonds_accepted": 0, "angle_from_the_leaving_atom": 172}, {"atoms": "Si2–N3", "group": "NH₃", "length_ang": 1.864, "bond_order": 0.54, "charge": -0.8, "hydrogen_bonds_accepted": 0, "angle_from_the_leaving_atom": 87}, {"atoms": "Si2–N4", "group": "NH(Si)", "length_ang": 1.713, "bond_order": 0.82, "charge": -1.18, "hydrogen_bonds_accepted": 0, "angle_from_the_leaving_atom": 93}, {"atoms": "Si2–O13", "group": "OH", "length_ang": 1.638, "bond_order": 0.79, "charge": -0.92, "hydrogen_bonds_accepted": 0, "angle_from_the_leaving_atom": 92}]}, {"point": "saddle 4", "what": "Between the two ends of its descents, Si2–O9 forms.", "unstable_mode_per_cm": "80i", "that_mode_mostly_changes": ["Si2–O9"], "free_energy_at_25_C_kJ_per_mol": {"ωB97M-V": -24.6, "PBE0-D3(BJ)": -32.1, "r²SCAN-D4": -38.9, "LC-ωPBE-D3(BJ)": -35.2, "ωB97M-V in C-PCM": -5.4}, "energy_without_thermal_terms_by_ωB97M-V_kJ_per_mol": -116.6, "centre": "Si2", "centre's_charge": 1.76, "centre's_neighbours": [{"atoms": "Si2–N6", "group": "NH₃, which leaves", "length_ang": 1.926, "bond_order": 0.49, "charge": -0.77, "hydrogen_bonds_accepted": 0}, {"atoms": "Si2–N1", "group": "NH₃", "length_ang": 1.896, "bond_order": 0.53, "charge": -0.77, "hydrogen_bonds_accepted": 0, "angle_from_the_leaving_atom": 86}, {"atoms": "Si2–N3", "group": "NH₃", "length_ang": 1.946, "bond_order": 0.48, "charge": -0.76, "hydrogen_bonds_accepted": 0, "angle_from_the_leaving_atom": 160}, {"atoms": "Si2–N4", "group": "NH(Si)", "length_ang": 1.718, "bond_order": 0.76, "charge": -1.2, "hydrogen_bonds_accepted": 0, "angle_from_the_leaving_atom": 100}, {"atoms": "Si2–O9", "group": "O(P)", "length_ang": 2.847, "bond_order": 0.07, "charge": -1.06, "hydrogen_bonds_accepted": 2, "angle_from_the_leaving_atom": 80}, {"atoms": "Si2–O13", "group": "OH", "length_ang": 1.652, "bond_order": 0.76, "charge": -0.92, "hydrogen_bonds_accepted": 0, "angle_from_the_leaving_atom": 88}]}, {"point": "intermediate 5", "what": "an adduct", "molecules": "Si₂H₁₅PN₄O₅ + 2 H₂O", "free_energy_at_25_C_kJ_per_mol": {"ωB97M-V": -103.7, "PBE0-D3(BJ)": -106.1, "r²SCAN-D4": -110.0, "LC-ωPBE-D3(BJ)": -115.2, "ωB97M-V in C-PCM": -91.1}, "energy_without_thermal_terms_by_ωB97M-V_kJ_per_mol": -203.3, "centre": "Si2", "centre's_charge": 1.73, "centre's_neighbours": [{"atoms": "Si2–N6", "group": "NH₃, which leaves", "length_ang": 1.988, "bond_order": 0.45, "charge": -0.75, "hydrogen_bonds_accepted": 0}, {"atoms": "Si2–N1", "group": "NH₃", "length_ang": 1.969, "bond_order": 0.44, "charge": -0.76, "hydrogen_bonds_accepted": 0, "angle_from_the_leaving_atom": 85}, {"atoms": "Si2–N3", "group": "NH₃", "length_ang": 1.978, "bond_order": 0.44, "charge": -0.76, "hydrogen_bonds_accepted": 0, "angle_from_the_leaving_atom": 87}, {"atoms": "Si2–N4", "group": "NH(Si)", "length_ang": 1.782, "bond_order": 0.67, "charge": -1.19, "hydrogen_bonds_accepted": 0, "angle_from_the_leaving_atom": 178}, {"atoms": "Si2–O9", "group": "O(P)", "length_ang": 1.764, "bond_order": 0.53, "charge": -0.99, "hydrogen_bonds_accepted": 0, "angle_from_the_leaving_atom": 90}, {"atoms": "Si2–O13", "group": "OH", "length_ang": 1.729, "bond_order": 0.62, "charge": -0.95, "hydrogen_bonds_accepted": 0, "angle_from_the_leaving_atom": 85}]}, {"point": "saddle 5", "what": "Between the two ends of its descents, Si2–N6 breaks.", "unstable_mode_per_cm": "103i", "that_mode_mostly_changes": ["Si2–N6"], "free_energy_at_25_C_kJ_per_mol": {"ωB97M-V": -67.3, "PBE0-D3(BJ)": -65.1, "r²SCAN-D4": -71.7, "LC-ωPBE-D3(BJ)": -72.4, "ωB97M-V in C-PCM": -56.5}, "energy_without_thermal_terms_by_ωB97M-V_kJ_per_mol": -149.6, "centre": "Si2", "centre's_charge": 1.8, "centre's_neighbours": [{"atoms": "Si2–N6", "group": "NH₃, which leaves", "length_ang": 3.001, "bond_order": 0.07, "charge": -0.86, "hydrogen_bonds_accepted": 0}, {"atoms": "Si2–N1", "group": "NH₃", "length_ang": 1.932, "bond_order": 0.47, "charge": -0.76, "hydrogen_bonds_accepted": 0, "angle_from_the_leaving_atom": 88}, {"atoms": "Si2–N3", "group": "NH₃", "length_ang": 1.931, "bond_order": 0.48, "charge": -0.76, "hydrogen_bonds_accepted": 0, "angle_from_the_leaving_atom": 73}, {"atoms": "Si2–N4", "group": "NH(Si)", "length_ang": 1.728, "bond_order": 0.73, "charge": -1.21, "hydrogen_bonds_accepted": 0, "angle_from_the_leaving_atom": 172}, {"atoms": "Si2–O9", "group": "O(P)", "length_ang": 1.695, "bond_order": 0.61, "charge": -0.98, "hydrogen_bonds_accepted": 0, "angle_from_the_leaving_atom": 78}, {"atoms": "Si2–O13", "group": "OH", "length_ang": 1.683, "bond_order": 0.71, "charge": -0.91, "hydrogen_bonds_accepted": 0, "angle_from_the_leaving_atom": 74}]}, {"point": "the products' complex", "molecules": "Si₂H₁₂PN₃O₅ + NH₃ + 2 H₂O", "free_energy_at_25_C_kJ_per_mol": {"ωB97M-V": -115.6, "PBE0-D3(BJ)": -122.5, "r²SCAN-D4": -130.2, "LC-ωPBE-D3(BJ)": -124.5, "ωB97M-V in C-PCM": -107.7}, "energy_without_thermal_terms_by_ωB97M-V_kJ_per_mol": -196.3, "centre": "Si2", "centre's_charge": 1.79, "centre's_neighbours": [{"atoms": "Si2–N6", "group": "NH₃, which leaves", "length_ang": 4.238, "bond_order": 0, "charge": -0.79, "hydrogen_bonds_accepted": 1}, {"atoms": "Si2–N1", "group": "NH₃", "length_ang": 1.967, "bond_order": 0.45, "charge": -0.77, "hydrogen_bonds_accepted": 0}, {"atoms": "Si2–N3", "group": "NH₃", "length_ang": 1.938, "bond_order": 0.47, "charge": -0.77, "hydrogen_bonds_accepted": 0}, {"atoms": "Si2–N4", "group": "NH(Si)", "length_ang": 1.723, "bond_order": 0.79, "charge": -1.18, "hydrogen_bonds_accepted": 0}, {"atoms": "Si2–O9", "group": "O(P)", "length_ang": 1.668, "bond_order": 0.65, "charge": -1.0, "hydrogen_bonds_accepted": 0}, {"atoms": "Si2–O13", "group": "OH", "length_ang": 1.665, "bond_order": 0.72, "charge": -0.91, "hydrogen_bonds_accepted": 0}]}], "barrier": {"at_25_C_kJ_per_mol": {"ωB97M-V": 37.9, "PBE0-D3(BJ)": 41.0, "r²SCAN-D4": 38.3, "LC-ωPBE-D3(BJ)": 42.8, "ωB97M-V in C-PCM": 46.5}, "range_over_the_methods_kJ_per_mol": 8.6, "that_range_as_percent_of_ωB97M-V's_barrier": 23, "by_ωB97M-V_it_runs": "from intermediate 6, a side well that is reached more easily than that top, to saddle 4", "its_parts_by_ωB97M-V_kJ_per_mol": {"energy_in_a_vacuum": 38.0, "the_continuum": -1.7, "zero_point_energy": 0.3, "thermal_enthalpy": -0.8, "minus_T_times_entropy": 2.1}, "the_same_rise_by_the_structures'_B3LYP-D4_kJ_per_mol": 38.0}, "rates": [{"celsius": 25, "barrier_by_ωB97M-V_kJ_per_mol": 37.9, "log10_of_the_rate_per_second_with_1_mol_per_L_of_etchant": {"ωB97M-V": 6.2, "PBE0-D3(BJ)": 5.6, "r²SCAN-D4": 6.1, "LC-ωPBE-D3(BJ)": 5.3, "ωB97M-V in C-PCM": 4.6}}, {"celsius": 80, "barrier_by_ωB97M-V_kJ_per_mol": 38.1, "log10_of_the_rate_per_second_with_1_mol_per_L_of_etchant": {"ωB97M-V": 7.2, "PBE0-D3(BJ)": 6.9, "r²SCAN-D4": 7.4, "LC-ωPBE-D3(BJ)": 6.7, "ωB97M-V in C-PCM": 6.0}}, {"celsius": 160, "barrier_by_ωB97M-V_kJ_per_mol": 38.4, "log10_of_the_rate_per_second_with_1_mol_per_L_of_etchant": {"ωB97M-V": 8.3, "PBE0-D3(BJ)": 8.0, "r²SCAN-D4": 8.5, "LC-ωPBE-D3(BJ)": 8.2, "ωB97M-V in C-PCM": 7.1}}], "other_minima": [{"point": "intermediate 6", "what": "an adduct", "molecules": "Si₂H₁₃N₄O⁺ + H₂PO₄⁻ + 2 H₂O", "free_energy_at_25_C_kJ_per_mol": {"ωB97M-V": -62.4, "PBE0-D3(BJ)": -72.4, "r²SCAN-D4": -75.6, "LC-ωPBE-D3(BJ)": -71.8, "ωB97M-V in C-PCM": -51.9}, "energy_without_thermal_terms_by_ωB97M-V_kJ_per_mol": -152.9, "note": "It's the same molecule as intermediate 3, but for its conformer and any protons away from the centre, with a like group named as the one that leaves. So no saddle need be crossed between them.", "centre": "Si2", "centre's_charge": 1.74, "centre's_neighbours": [{"atoms": "Si2–N6", "group": "NH₃, which leaves", "length_ang": 1.961, "bond_order": 0.46, "charge": -0.77, "hydrogen_bonds_accepted": 0}, {"atoms": "Si2–N1", "group": "NH₂", "length_ang": 1.752, "bond_order": 0.75, "charge": -0.99, "hydrogen_bonds_accepted": 1, "angle_from_the_leaving_atom": 89}, {"atoms": "Si2–N3", "group": "NH₃", "length_ang": 1.988, "bond_order": 0.43, "charge": -0.76, "hydrogen_bonds_accepted": 0, "angle_from_the_leaving_atom": 174}, {"atoms": "Si2–N4", "group": "NH(Si)", "length_ang": 1.726, "bond_order": 0.79, "charge": -1.18, "hydrogen_bonds_accepted": 0, "angle_from_the_leaving_atom": 93}, {"atoms": "Si2–O13", "group": "OH", "length_ang": 1.673, "bond_order": 0.69, "charge": -0.9, "hydrogen_bonds_accepted": 1, "angle_from_the_leaving_atom": 91}]}], "net_reaction": {"about": "That bond's reaction with the neutral reagent, between separate molecules in the continuum with no explicit water, each at 1 mol/L but for water, which is pure. The form of N[Si](N)(N[SiH3])OP(=O)(O)O that is used has NH₃(Si) and O(P) in place of the named form's NH₂(Si) and OH(P), since none was found that is clearly lower by ωB97M-V. Against eight measured equilibria, ωB97M-V's net reactions are 28 kJ/mol (109%) too favourable for the four in which HF replaces a borate's OH, and 6 (47%) off on average for the rest.", "smiles": "N[Si](N)(N)N[SiH3] + O=P(O)(O)O >> N + N[Si](N)(N[SiH3])OP(=O)(O)O", "free_energy_at_25_C_kJ_per_mol": {"ωB97M-V": -78.1, "PBE0-D3(BJ)": -80.9, "r²SCAN-D4": -83.0, "LC-ωPBE-D3(BJ)": -83.8, "CCSD(T)": -78.3, "ωB97M-V in C-PCM": -70.6}, "energy_without_thermal_terms_by_ωB97M-V_kJ_per_mol": -94.5}, "other_saddles_or_held_points": {"about": "These are the structures' own B3LYP-D4 energies, with no thermal terms, above the reactants' complex. None is on the paths above.", "list": [{"between": ["intermediate 6", "intermediate 4"], "is_a_saddle": true, "energy_kJ_per_mol": -29.1, "changing_bonds_ang": ["N–H 1.35", "O–H 1.17"]}, {"between": ["intermediate 4", "an adduct"], "is_a_saddle": true, "energy_kJ_per_mol": -15.6, "changing_bonds_ang": ["Si–O 2.88"]}, {"between": ["intermediate 5", "an adduct"], "is_a_saddle": true, "energy_kJ_per_mol": -12.8, "changing_bonds_ang": ["O–H 1.33", "O–H 1.52", "O–H 1.04", "O–H 1.12"]}, {"between": ["intermediate 3", "an adduct"], "is_a_saddle": true, "energy_kJ_per_mol": -6.8, "changing_bonds_ang": ["N–H 1.48", "O–H 1.09"]}, {"between": ["intermediate 6", "an adduct"], "is_a_saddle": true, "energy_kJ_per_mol": 13.7, "changing_bonds_ang": ["O–H 1.43", "O–H 1.19", "O–H 1.23", "O–H 1.06"]}, {"between": ["the reactants' complex", "intermediate 2"], "is_a_saddle": true, "energy_kJ_per_mol": 25.6, "changing_bonds_ang": ["Si–O 3.12"]}, {"between": ["the reactants' complex", "an adduct"], "is_a_saddle": true, "energy_kJ_per_mol": 32.6, "changing_bonds_ang": ["Si–O 2.60"]}]}, "starts_in_the_search": 8329, "series": ["Si–NH₂, with NH₂ or NHSiH₃ on the centre, in which what changes is the number of NHSiH₃ groups on the centre", "Si(NHSiH₃)(NH₂)₂–NH₂ with each etchant"], "structures_ang": {"the separate cluster": ["N -0.501 1.489 0.628", "Si 0.413 0.029 0.599", "N 2.025 0.571 0.354", "N 0.536 -1.035 1.945", "N -0.399 -0.903 -0.616", "Si -1.293 -0.331 -1.976", "H -0.137 2.301 1.121", "H -1.515 1.454 0.710", "H 2.795 -0.093 0.399", "H 2.219 1.297 -0.332", "H -0.263 -1.604 2.216", "H 1.068 -0.753 2.766", "H -0.229 -1.908 -0.598", "H -1.598 -1.494 -2.849", "H -0.539 0.672 -2.774", "H -2.581 0.309 -1.592"], "the reactants' complex": ["N 0.266 -0.996 -2.487", "Si 0.674 -1.485 -0.896", "N 1.369 -3.023 -0.790", "N -0.584 -1.354 0.232", "Si -1.394 -2.608 1.117", "N 1.886 -0.197 -0.405", "O 0.570 1.826 2.557", "P -0.137 2.301 1.324", "O 0.627 2.297 0.025", "O -0.637 3.825 1.503", "O -1.472 1.435 1.197", "O -0.581 1.774 -2.372", "O 2.180 -0.359 2.403", "O -2.892 1.746 -0.986", "H -0.528 -1.472 -2.920", "H 1.021 -0.926 -3.172", "H 1.709 -3.417 0.086", "H 1.814 -3.460 -1.595", "H -0.906 -0.409 0.471", "H -2.420 -1.950 1.960", "H -0.462 -3.368 1.990", "H -2.054 -3.586 0.215", "H 2.711 -0.157 -1.014", "H -2.124 1.779 -1.620", "H -0.117 2.043 -1.542", "H -2.043 1.616 0.383", "H -1.112 3.984 2.336", "H -0.329 0.825 -2.475", "H 2.213 -0.358 0.575", "H 1.464 0.763 -0.377", "H 3.016 -0.137 2.839", "H 1.610 0.446 2.508", "H -3.337 2.603 -1.072"], "saddle 1": ["N 0.808 1.520 0.071", "Si -0.499 0.835 0.966", "N -0.901 -0.844 0.872", "N -0.914 1.604 2.428", "Si -1.919 1.023 3.718", "N -1.836 1.373 -0.247", "O 2.404 -1.815 0.199", "P 1.937 -1.688 -1.228", "O 0.350 -1.970 -1.279", "O 2.076 -0.166 -1.712", "O 2.584 -2.545 -2.273", "O -1.209 -0.018 -2.684", "O 1.449 -0.109 2.044", "O 1.821 -2.103 -4.857", "H 2.043 -1.177 -5.032", "H -1.855 2.391 -0.382", "H -1.879 -1.066 0.677", "H -0.571 -1.448 1.624", "H -0.411 2.471 2.624", "H -1.190 0.143 4.671", "H -2.446 2.187 4.469", "H -3.036 0.239 3.139", "H -2.779 1.111 0.064", "H -1.688 0.936 -1.186", "H -0.129 -1.602 -0.468", "H 1.644 1.739 0.612", "H 1.608 0.472 -1.091", "H -0.623 -0.729 -2.350", "H -0.634 0.530 -3.239", "H 1.853 -0.780 1.425", "H 1.262 -0.583 2.867", "H 2.104 -2.251 -3.919", "H 0.578 2.319 -0.522"], "intermediate 1": ["N -0.162 -0.471 1.888", "Si 0.675 -0.730 0.366", "N 1.585 0.610 -0.306", "N 0.565 -2.229 -0.486", "Si -0.077 -2.542 -2.063", "N 2.283 -1.318 1.361", "O 1.077 3.017 0.838", "P -0.502 3.068 1.090", "O -1.183 2.406 -0.105", "O -0.745 2.150 2.378", "O -0.900 4.465 1.422", "O -0.111 2.701 -2.638", "O -0.835 -0.080 -0.552", "O -3.087 -1.290 0.035", "H -3.462 -1.745 -0.736", "H 3.066 -1.544 0.738", "H 1.287 0.904 -1.237", "H 2.600 0.514 -0.324", "H 1.104 -3.007 -0.108", "H 0.437 -3.868 -2.490", "H -1.562 -2.590 -2.096", "H 0.353 -1.518 -3.050", "H 2.113 -2.158 1.925", "H 2.628 -0.601 2.010", "H 1.350 2.120 0.443", "H -1.150 -0.730 1.880", "H -0.491 1.178 2.228", "H -0.140 1.792 -2.971", "H -0.484 2.638 -1.727", "H -1.008 0.923 -0.398", "H -1.706 -0.546 -0.355", "H -3.769 -0.656 0.308", "H 0.251 -0.863 2.734"], "intermediate 2": ["N -1.764 -0.524 1.012", "Si -0.481 0.669 0.881", "N -1.755 2.096 1.399", "N 0.549 0.993 2.229", "Si 1.622 -0.075 3.070", "N -0.249 1.458 -0.670", "O -0.294 -1.922 -1.740", "P -1.565 -1.422 -2.421", "O -2.743 -1.451 -1.341", "O -1.363 0.127 -2.775", "O -2.012 -2.137 -3.650", "O 2.936 -0.077 -0.708", "O 0.650 -0.726 0.328", "O 2.101 -1.380 -2.927", "H 1.580 -0.459 0.018", "H -0.990 0.660 -1.995", "H -2.153 1.941 2.332", "H -2.549 2.167 0.753", "H 0.400 1.878 2.713", "H 2.880 -0.346 2.329", "H 1.973 0.580 4.355", "H 0.987 -1.387 3.358", "H 0.266 -1.262 -0.458", "H -0.534 2.433 -0.755", "H -1.322 3.026 1.423", "H -2.582 -0.265 1.563", "H -1.449 -1.436 1.346", "H 0.694 1.379 -1.052", "H 3.702 -0.532 -0.326", "H -2.436 -1.074 -0.446", "H 2.760 -0.526 -1.578", "H 1.201 -1.592 -2.570", "H 1.940 -0.815 -3.698"], "saddle 2": ["N -1.834 -0.507 0.994", "Si -0.486 0.633 0.885", "N -1.771 2.096 1.432", "N 0.501 0.967 2.266", "Si 1.660 -0.075 3.018", "N -0.267 1.492 -0.645", "O -0.275 -1.903 -1.623", "P -1.529 -1.367 -2.380", "O -2.729 -1.374 -1.348", "O -1.253 0.152 -2.734", "O -1.870 -2.133 -3.603", "O 2.897 0.008 -0.795", "O 0.564 -0.716 0.322", "O 2.183 -1.564 -2.921", "H 1.471 -0.444 0.014", "H -0.922 0.712 -1.930", "H -2.178 1.930 2.359", "H -2.559 2.189 0.782", "H 0.287 1.800 2.812", "H 2.892 -0.267 2.210", "H 2.048 0.563 4.302", "H 1.112 -1.425 3.313", "H 0.113 -1.350 -0.668", "H -0.565 2.466 -0.700", "H -1.324 3.018 1.475", "H -2.641 -0.226 1.550", "H -1.542 -1.426 1.332", "H 0.691 1.449 -0.997", "H 3.696 -0.349 -0.378", "H -2.450 -0.998 -0.422", "H 2.765 -0.530 -1.615", "H 1.284 -1.738 -2.560", "H 2.030 -1.082 -3.748"], "intermediate 3": ["N -1.110 2.205 -0.519", "Si -0.600 0.300 -0.801", "N -0.003 -1.564 -0.965", "N -1.802 0.124 -2.030", "Si -2.312 -1.182 -3.048", "N 1.038 0.852 -1.117", "O 1.863 0.302 2.904", "P 1.527 1.834 2.438", "O 0.035 1.942 2.230", "O 2.298 1.862 1.052", "O 2.169 2.801 3.377", "O 1.969 -1.873 1.157", "O -1.003 -0.024 0.783", "O -0.661 -2.381 2.224", "H 2.862 -2.247 1.124", "H 1.808 1.431 0.266", "H -0.724 -2.245 -0.708", "H 0.769 -1.717 -0.289", "H -2.341 0.969 -2.219", "H -3.410 -0.679 -3.905", "H -2.794 -2.346 -2.259", "H -1.206 -1.681 -3.908", "H 1.370 0.021 3.693", "H 1.119 1.707 -1.669", "H 0.359 -1.837 -1.885", "H -2.113 2.309 -0.336", "H -0.631 2.563 0.319", "H 1.694 0.177 -1.511", "H 2.030 -1.081 1.735", "H -0.885 -1.553 1.741", "H -0.709 0.678 1.428", "H 0.280 -2.500 1.997", "H -0.886 2.833 -1.298"], "saddle 3": ["N -1.505 1.993 -0.365", "Si -1.070 0.073 -0.624", "N -0.526 -1.796 -0.763", "N -2.192 -0.044 -1.923", "Si -2.646 -1.310 -3.022", "N 0.628 0.591 -0.917", "O 1.215 0.130 3.207", "P 1.109 1.607 2.499", "O -0.381 1.796 2.302", "O 1.830 1.445 1.114", "O 1.833 2.602 3.357", "O 1.452 -2.052 1.305", "O -1.468 -0.227 0.953", "O 3.686 -0.514 0.588", "H 2.296 -1.659 0.986", "H 1.219 1.027 0.174", "H -1.285 -2.446 -0.533", "H 0.209 -1.962 -0.041", "H -2.705 0.815 -2.121", "H -3.641 -0.742 -3.961", "H -3.241 -2.474 -2.315", "H -1.477 -1.820 -3.786", "H 2.095 -0.039 3.583", "H 0.699 1.380 -1.566", "H -0.130 -2.098 -1.659", "H -2.508 2.134 -0.212", "H -1.036 2.324 0.494", "H 1.251 -0.131 -1.287", "H 1.167 -1.409 1.984", "H 3.143 0.264 0.860", "H -1.190 0.490 1.585", "H 4.404 -0.563 1.236", "H -1.235 2.616 -1.134"], "intermediate 4": ["N 0.421 -2.236 -0.150", "Si -0.739 -0.695 0.162", "N -0.367 -0.190 -1.594", "N -2.151 -1.641 0.377", "Si -2.468 -3.351 0.393", "N -1.696 0.981 0.333", "O -0.011 2.958 -0.621", "P 1.487 2.699 -0.720", "O 1.800 1.403 -1.477", "O 2.127 3.839 -1.713", "O 2.202 2.816 0.620", "O 2.935 -0.908 -0.735", "O 0.332 -0.275 1.327", "O 0.543 2.081 2.550", "H -1.986 1.156 1.301", "H 1.209 2.420 1.879", "H -0.161 -0.974 -2.224", "H 0.492 0.455 -1.618", "H -2.999 -1.104 0.563", "H -1.685 -4.044 1.449", "H -3.915 -3.528 0.648", "H -2.106 -3.983 -0.902", "H 3.434 -0.804 0.089", "H -2.548 1.036 -0.235", "H -1.129 0.331 -2.040", "H 0.532 -2.811 0.691", "H 0.169 -2.869 -0.917", "H -1.085 1.791 0.041", "H 2.597 0.004 -0.949", "H 2.040 4.735 -1.350", "H 0.317 0.599 1.805", "H 1.035 1.980 3.378", "H 1.375 -1.870 -0.363"], "saddle 4": ["N 1.462 -1.586 0.160", "Si -0.264 -0.883 0.510", "N -0.590 -1.148 -1.390", "N -1.127 -2.239 1.115", "Si -2.821 -2.327 1.444", "N 0.499 -0.201 2.142", "O 0.730 3.347 -0.545", "P 1.705 2.347 0.065", "O 1.612 0.961 -0.578", "O 3.217 2.834 -0.356", "O 1.649 2.276 1.584", "O 1.051 0.603 -3.119", "O -1.285 0.416 0.522", "O -1.452 2.176 -1.493", "H 1.126 -0.829 2.654", "H -0.643 2.676 -1.170", "H -0.052 -0.536 -2.033", "H -1.580 -0.969 -1.590", "H -0.583 -3.054 1.400", "H -3.245 -1.454 2.571", "H -3.616 -1.923 0.256", "H -3.142 -3.733 1.794", "H 1.328 0.850 -2.189", "H -0.274 0.010 2.780", "H -0.418 -2.113 -1.690", "H 1.924 -2.003 0.976", "H 1.509 -2.288 -0.586", "H 1.001 0.712 1.991", "H 0.460 1.318 -3.399", "H 3.419 3.729 -0.040", "H -1.415 1.003 -0.269", "H -2.195 2.786 -1.376", "H 2.012 -0.756 -0.141"], "intermediate 5": ["N -0.149 1.796 -0.670", "Si 0.805 0.759 0.707", "N 1.471 -0.346 2.206", "N 2.196 0.393 -0.345", "Si 2.326 -0.940 -1.412", "N -0.784 1.146 1.838", "O -0.390 -2.613 1.657", "P -0.996 -1.799 0.549", "O -0.009 -0.670 0.071", "O -2.339 -1.157 0.852", "O -1.118 -2.740 -0.741", "O -2.859 0.608 -1.089", "O 1.459 2.192 1.420", "O -1.776 -1.208 -2.841", "H -2.787 -0.031 -0.325", "H -0.602 1.052 2.841", "H 2.456 -0.560 2.030", "H 1.431 0.108 3.122", "H 2.964 1.060 -0.382", "H 1.308 -0.970 -2.501", "H 2.279 -2.270 -0.746", "H 3.656 -0.842 -2.084", "H 2.400 2.335 1.251", "H -1.106 2.111 1.714", "H 0.976 -1.249 2.276", "H -0.133 2.801 -0.480", "H -1.132 1.518 -0.816", "H -1.579 0.525 1.621", "H -3.786 0.882 -1.133", "H -2.202 -0.478 -2.327", "H -1.380 -2.230 -1.562", "H -0.926 -0.845 -3.135", "H 0.325 1.662 -1.566"], "saddle 5": ["N -0.509 1.706 -1.356", "Si 0.696 0.893 -0.084", "N 1.379 0.155 1.564", "N 2.025 0.534 -1.129", "Si 2.257 -0.890 -2.071", "N -1.443 1.267 1.987", "O -0.924 -2.194 1.484", "P -1.286 -1.588 0.159", "O -0.222 -0.518 -0.286", "O -2.679 -1.049 -0.005", "O -1.037 -2.769 -0.921", "O 1.696 -2.823 1.643", "O 0.905 2.456 0.502", "O -3.329 1.474 -0.590", "H 1.960 -3.092 0.750", "H -1.186 1.958 2.695", "H 2.223 0.628 1.901", "H 0.664 0.246 2.294", "H 2.739 1.254 -1.218", "H 1.147 -1.126 -3.034", "H 2.376 -2.121 -1.245", "H 3.516 -0.723 -2.841", "H 1.330 2.579 1.361", "H -2.112 1.726 1.366", "H 1.609 -0.850 1.495", "H -0.213 2.650 -1.619", "H -1.490 1.770 -1.023", "H -1.962 0.532 2.470", "H 0.711 -2.703 1.587", "H -3.880 1.475 -1.386", "H -1.285 -2.525 -1.828", "H -3.132 0.515 -0.406", "H -0.546 1.151 -2.216"], "the products' complex": ["N 0.082 0.821 -1.893", "Si 0.836 0.250 -0.169", "N 1.435 -0.293 1.593", "N 2.343 -0.193 -0.878", "Si 3.002 -0.114 -2.479", "N -2.511 1.811 1.909", "O -2.860 -1.155 0.047", "P -1.577 -1.427 0.792", "O -0.377 -0.893 -0.126", "O -1.274 -2.859 1.147", "O -1.499 -0.549 2.107", "O -2.705 1.236 -1.212", "O 0.551 1.753 0.489", "O 1.378 -3.243 1.598", "H -2.837 0.345 -0.790", "H -3.390 1.940 2.416", "H 2.261 0.213 1.925", "H 0.684 -0.129 2.272", "H 3.022 -0.579 -0.222", "H 3.036 1.279 -3.000", "H 2.205 -0.912 -3.448", "H 4.382 -0.650 -2.420", "H 0.184 2.453 -0.068", "H -1.867 2.538 2.228", "H 1.635 -1.309 1.634", "H -0.919 1.063 -1.740", "H 0.067 0.070 -2.591", "H -2.699 1.981 0.916", "H -3.337 1.273 -1.946", "H 1.755 -3.629 0.794", "H -1.929 0.435 2.035", "H 0.405 -3.164 1.413", "H 0.521 1.636 -2.333"], "intermediate 6": ["N 1.656 0.183 -1.257", "Si -0.050 0.399 -0.920", "N -0.448 -0.710 -2.522", "N -0.974 1.740 -1.495", "Si -1.886 2.065 -2.932", "N 0.438 1.327 0.737", "O 0.624 -2.722 1.176", "P 2.056 -2.093 1.558", "O 1.830 -0.738 2.200", "O 2.791 -1.871 0.152", "O 2.811 -3.127 2.324", "O -2.104 0.009 2.154", "O -0.819 -0.798 -0.041", "O -0.164 -0.476 3.971", "H -1.454 -0.164 2.887", "H -0.374 1.615 1.291", "H -1.449 -0.903 -2.634", "H -0.011 -1.630 -2.401", "H -0.969 2.546 -0.870", "H -1.036 2.054 -4.153", "H -2.502 3.404 -2.780", "H -2.949 1.048 -3.146", "H 0.045 -2.071 0.694", "H 1.005 2.169 0.594", "H -0.103 -0.353 -3.420", "H 2.284 0.912 -0.917", "H 2.373 -1.128 -0.395", "H 0.989 0.675 1.332", "H -2.883 -0.526 2.365", "H 0.613 -0.574 3.354", "H -1.322 -0.512 0.773", "H 0.055 0.277 4.541", "H 1.925 -0.028 -2.218"]}, "run_times": ["search by a learned potential (OrbMol-v2) plus a model of solvation (33 atoms): 1,025 s on 32 vCPUs (AMD EPYC).", "convergence of saddles, with the descents to their ends, by B3LYP-D4 in C-PCM water, in PySCF, 12 runs (33 atoms): 464 to 1,789 s each on 16 vCPUs (AMD EPYC, Intel Xeon).", "relaxation of the lowest candidates by B3LYP-D4 in C-PCM water, in PySCF, 8 runs (33 atoms): 350 to 772 s each on 16 vCPUs (AMD EPYC, Intel Xeon).", "vibrations by B3LYP-D4 in C-PCM water, in PySCF, 13 runs (33 atoms): 976 to 2,906 s each on 32 vCPUs (AMD EPYC, Intel Xeon).", "def2-TZVPD single points in PySCF, in four functionals in SMD water, and in ωB97M-V also in C-PCM and a vacuum, 19 runs (33 atoms): 662 to 1,379 s each on 8 vCPUs (AMD EPYC, Intel Xeon).", "search by a learned potential (OrbMol-v2) plus a model of solvation, 6 runs (16 to 20 atoms): 123 to 428 s each on 16 vCPUs (AMD EPYC, Intel Xeon).", "relaxation of the lowest candidates by B3LYP-D4 in C-PCM water, in PySCF, 5 runs (4 to 17 atoms): 19 to 276 s each on 4 vCPUs (AMD EPYC, Intel Xeon).", "vibrations by B3LYP-D4 in C-PCM water, in PySCF, 5 runs (16 to 20 atoms): 174 to 379 s each on 16 vCPUs (AMD EPYC, Intel Xeon).", "def2-TZVPD single points in PySCF, in four functionals in SMD water, and in ωB97M-V also in C-PCM and a vacuum, 7 runs (4 to 20 atoms): 14 to 644 s each on 4 vCPUs (AMD EPYC, Intel Xeon).", "search by a learned potential (OrbMol-v2) plus a model of solvation, 2 runs (4 to 8 atoms): 14 to 161 s each on 4 vCPUs (AMD EPYC).", "vibrations by B3LYP-D4 in C-PCM water, in PySCF, 2 runs (4 to 8 atoms): 12 to 79 s each on 4 vCPUs (AMD EPYC).", "relaxation of the lowest candidates by B3LYP-D4 in C-PCM water, in PySCF, 2 runs (20 atoms): 369 to 379 s each on 8 vCPUs (AMD EPYC)."]}